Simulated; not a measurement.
{"formula": "In2O3", "space_group": "R-3c", "property": "point defect", "of": {"defect": "Mg on In's site"}, "method": {"name": "HSE06 supercell at one k-point, with the atoms held where r²SCAN left them after a search in PBEsol, and corrected for its size", "program": "VASP 6.6.1, with our DFT code for the band gap and the permittivities, and pydefect 0.10.1 for the correction", "known_error": "Only two deep acceptors' levels were checked, which were 0.06 and 0.13 eV deeper than measured; it binds localised holes less deeply than our study in r²SCAN, by up to 2 eV in the widest gaps."}, "notes": ["Charges from +1 to −1 were calculated, in a supercell of 60 atoms whose images lie 9.7 Å apart. There, at one mean-value k-point, away from Γ, VASP relaxed eight defect structures with PBEsol, and then, with r²SCAN, the best at each charge that the defect held. A relaxation stops, often at its first step in the second functional, once it is predicted to gain under 4 meV more in the first or 8 meV in the second, and that gain is counted. One that runs out of steps may have up to 50 meV left. The size correction (after Kumagai and Oba) uses a static permittivity of 11.1 to 14.0 by axis.", "This Mg has no valence electron left to give once the defect's charge is −1, so at +1 the further holes are on the host's atoms, some of which may have formed a new bond. Only the nearest neighbours are listed, so longer bonds may be left out.", "The remaining notes are on the crystal's structure and ground state.", "The measured crystal that matches it was made under high pressure, and may be only metastable at normal pressure.", "A real form can lie above another if it is made at high pressure or temperature. DFT can also misrank two forms, as r²SCAN puts rutile above anatase, and hcp Co above bcc.", "The gap of an oxide of Zn, Cd, In or tetravalent Sn in r²SCAN is often half the real one."], "caution": "Some of these results are doubtful; see the notes after them.", "structure": {"cell": {"a": 5.508, "c": 14.561}, "sites": [["In", "12c", 0, 0, 0.143], ["O", "18e", 0.2966, 0, 0.25]], "relaxed_in": "r²SCAN", "starting_structure": "a measured one from the Crystallography Open Database"}, "values": {"host_band_gap_eV": 2.74, "stable_charges": [1, 0, -1], "further_charges_may_be_stable": true, "transition_levels": [{"charges": "+1/0", "above_valence_band_eV": 0.08, "below_conduction_band_eV": 2.66}, {"charges": "0/-1", "above_valence_band_eV": 0.81, "below_conduction_band_eV": 1.92}]}, "ground_state": {"method": "r²SCAN", "program": "our DFT code", "energy_above_hull_meV_per_atom": 21, "magnetic_order": "none"}, "notes_on_the_results": {"notes": ["VASP then ran HSE06 on three of the defect's structures and on the perfect cell, with the atoms held. Those are the states that were stable in r²SCAN or might become so, and the hybrid hasn't tested any other charge. The valence-band top is the perfect cell's highest level, moved by r²SCAN's step from its k-point to the true top, and the gap of 2.7 eV is HSE06's by our DFT code.", "As the Fermi level rises through the gap, the defect's charge goes from +1 to 0, then −1. (+1/0) lies 0.08 eV above the valence-band top and 2.66 eV below the conduction-band bottom. (0/−1) lies 0.81 eV above the valence-band top and 1.92 eV below the conduction-band bottom.", "Counting from the valence-band top, the study from r²SCAN's energies, in the same gap, has (0/−1) at 1.02 eV. That study's energy at a charge of 0 isn't plain r²SCAN's, whose self-interaction tends to spread a carrier. The trapped hole's energy is taken from its orbital, as calculated in the same structure without that carrier.", "At a charge of −1, it has 6 O at 2.07 to 2.22 Å, where In had 6 O at 2.13 to 2.26 Å. At a charge of 0, with one unpaired electron and 72% of the atoms' spin on one O, it has 6 O at 2.05 to 2.24 Å, where In had 6 O at 2.13 to 2.26 Å. At a charge of +1, it has 6 O at 1.94 to 2.36 Å, where In had 6 O at 2.13 to 2.26 Å, and lies 0.3 Å off the site, and one O atom has moved 1.4 Å off its site.", "At a charge of +1, HSE06 leaves a force of 1.0 eV/Å, net of any in the perfect cell, on an atom, so that state might gain up to some tenths of an eV by relaxing. With self-interaction taken out, the study in r²SCAN traps a hole 1.02 eV from the valence-band top, at a charge of 0. Methods can differ by half an eV or more on such a carrier, even on one structure.", "No starting structure put a second hole into the first one's distortion, so a state with two may lie lower than any here, which would deepen its level or add one.", "The level (+1/0) lies so near the valence-band top that the charge +1 may not be stable. In the study in r²SCAN, the last hole at a charge of +1 is bound hardly more deeply, if at all, than one that traps itself in the perfect crystal, which gains 0.34 eV with its self-interaction avoided. So it may belong or pass to the host, and that charge may not be stable. HSE06 often makes so wide a gap too narrow, by a few tenths of an eV or, in the widest, by over 2 eV, so levels may lie further from one edge or both than is given, and one just inside the true gap may be missed.", "The remaining notes are on the crystal's structure and ground state.", "The crystal lies 21 meV per atom above another structure of this formula, a measured one (COD 2310009) in space group Ia-3."]}, "run_times": {"this_property": ["Our DFT code, r²SCAN single point (10 atoms, 4×4×4 k-mesh): 6 s on 4 vCPUs (Intel Xeon Platinum 8488C).", "Our DFT code, HSE06 single point with band energies, 2 runs (10 atoms, 4×4×4 k-mesh, bands at 1 k-point): 9 to 13 s each on 16 vCPUs (AMD EPYC).", "Our DFT code, r²SCAN single point with band energies (10 atoms, 196 k-points, bands at 4 k-points): 11 s on 4 vCPUs (Intel Xeon).", "Our DFT code, r²SCAN DFPT Γ-point phonons, permittivity and Born charges with their ground state (10 atoms, 5×5×5 k-mesh, further k-points of its own for the field's response): 52 s on 4 vCPUs (Intel Xeon 6975P-C).", "pydefect, finite-size charge corrections, 16 runs: 2 to 3 s each on 4 vCPUs, summing to 33 s.", "Its runs, timed or not, include those on the perfect crystal, and the semilocal search for the defect's structures."]}}